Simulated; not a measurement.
{"formula": "Ag5(PO4)Se", "space_group": "P4/nmm", "property": "point defect", "of": {"defect": "Cl on O's site"}, "method": {"name": "r²SCAN supercell at one k-point, searched from several starting structures in PBEsol, relaxed in VASP, given its energies by single points in our DFT code, corrected for its size, and set against HSE06's band edges", "program": "VASP 6.6.1 for the supercells' structures, with our DFT code for their energies, our DFT code for the band edges and the permittivity, and pydefect 0.10.1 for the correction", "known_error": "Twenty donors' levels were 0.15 eV from measured ones on average, but the seven deeper than 0.1 eV were 0.4 off and the worst 1.4; formation energies were 0.5 eV off for Schottky and Frenkel pairs, nearly all in halides, and a like calculation of neutral oxygen vacancies was 0.8 eV off. All those tests but the oxygen vacancies' had VASP's energies for the supercells, and not our DFT code's. The cells weren't relaxed again in our DFT code, which would usually change the energies only slightly."}, "notes": ["Charges from +1 to −1 were calculated, in a supercell of 66 atoms whose images lie 9.7 Å apart. There, at one mean-value k-point, away from Γ, VASP relaxed eleven defect structures with PBEsol, and then, with r²SCAN, the best at each charge that the defect held. A relaxation stops, often at its first step in the second functional, once it is predicted to gain under 4 meV more in the first or 8 meV in the second, and that gain is counted. One that runs out of steps may have up to 50 meV left. The size correction (after Kumagai and Oba) uses a static permittivity of 10.4 to 15.1 by axis.", "Only the nearest neighbours are listed, so longer bonds may be left out.", "The remaining notes are on the crystal's structure and ground state.", "r²SCAN puts Cu's and Ag's filled d levels too high, so such a compound's gap is typically 0.8 to 1.5 eV too narrow, and can close."], "caution": "Some of these results are doubtful; see the notes after them.", "values": {"host_band_gap_eV": 1.35, "stable_charges": [1, 0], "further_charges_may_be_stable": true, "transition_levels": [{"charges": "+1/0", "above_valence_band_eV": 1.33, "below_conduction_band_eV": 0.02, "kind": "shallow donor"}], "formation_energy_with_fermi_level_at_valence_band_top_eV": {"+1": 0.72, "0": 2.05}, "formation_energy_with_fermi_level_in_mid_gap_eV": 1.4, "growth_for_these_energies": {"favours_the_defect": "most", "chemical_potentials_from_elements_at_0_K_eV": {"Cl": -1.28, "O": -1.74}, "in_equilibrium_with": ["elemental Ag", "solid AgCl from the Materials Project", "solid Ag₅Se₂Cl (structure by analogy)", "solid AgPO₃ from the Materials Project"]}}, "structure": {"origin_choice": 2, "cell": {"a": 6.872, "c": 7.29}, "sites": [["Ag", "2c", 0.25, 0.25, 0.0308], ["Ag", "8j", 0.032, 0.032, 0.3053], ["P", "2a", 0.75, 0.25, 0], ["O", "8i", 0.25, 0.5656, 0.8775], ["Se", "2c", 0.25, 0.25, 0.5082]], "relaxed_in": "r²SCAN", "starting_structure": "a calculated one from the Materials Project"}, "ground_state": {"method": "r²SCAN", "program": "our DFT code", "energy_above_hull_meV_per_atom": 0, "magnetic_order": "none"}, "notes_on_the_results": {"notes": ["Aligned by the mean electrostatic potential, HSE06's valence-band top lies 0.53 eV below r²SCAN's, and its conduction-band bottom 0.22 eV above r²SCAN's, whose gap is 0.60 eV with the supercell's settings. Unless it is said below, a deep level stays put while those edges move, so its depth changes by that edge's shift.", "The formation energies and levels are from single points in our DFT code with r²SCAN, at the same k-point, on the structures that VASP relaxed: the perfect cell's and the defect's at charges of +1, 0 and −1. The elements' energies are our DFT code's too, as the chemical potentials are. The structures, the spins, the orbitals that decide which states count and the band masses are VASP's. So are r²SCAN's own gap and band edges above.", "The level (+1/0) is shallow: no deeper state of its electron was found by a search that began in PBEsol, and a hydrogen-like model with a calculated band mass of 0.29 free-electron masses binds it by roughly 0.023 eV.", "At a charge of +1, it has 1 P at 2.11 Å and 3 Ag at 2.68 to 2.74 Å, where O had 1 P at 1.55 Å and 3 Ag at 2.36 to 2.44 Å, and lies 0.3 Å off the site.", "At a charge of −1 the extra electrons spread widely from each of the search's usual starting structures that settled in PBEsol, whose conduction band lies too low. So three distorted starting structures were relaxed again at a k-point where that band lies 0.51 eV higher. None gave a settled structure with those electrons localised in the gap. A DX centre isn't ruled out.", "With the Fermi level at the valence-band top, the formation energy is 4.86 eV at a charge of −1. By these runs that charge is never stable, and in a larger cell the defect may not keep it.", "Cl₂ and O₂ are taken as no richer than at 1000 K and 1 bar, and all else is at 0 K. The supercell's shape and volume were held, and the strain around this Cl reaches its images, so the formation energies may be too high or too low."]}, "run_times": {"this_property": ["Our DFT code, r²SCAN single point (22 atoms, 36 k-points): 24 s on 4 vCPUs (Intel Xeon).", "Our DFT code, HSE06 single point with band energies (22 atoms, 54 k-points, bands at 1 k-point): 3.4 min on 16 vCPUs (Intel Xeon).", "Our DFT code, r²SCAN single point with band energies (22 atoms, 54 k-points, bands at 4 k-points): 37 s on 4 vCPUs (Intel Xeon).", "Our DFT code, r²SCAN DFPT Γ-point phonons, permittivity and Born charges with their ground state (22 atoms, 5×5×5 k-mesh, 8×8×8 k-mesh for the density and further k-points of its own for the field's response): 18 s on one H100 GPU.", "pydefect, finite-size charge corrections, 10 runs: 2 to 3 s each on 4 vCPUs (Intel Xeon), summing to 21 s.", "Our DFT code, r²SCAN single point, 4 runs (66 atoms, 1 k-point): from 35 s (charged cell) to 61 s (spin-polarised) on 4 vCPUs (Intel Xeon), summing to 3.0 min.", "Its runs, timed or not, include those on the perfect crystal, and any on an element, but not those behind its hull of competing phases."]}}